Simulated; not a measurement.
{"material": "amorphous Si₃N₄", "defect": "interstitial C", "method": "These results are calculated by density functional theory, in the hybrid HSE06 unless a key names another functional. The film is modelled by 6 periodic cells, with no surface, which were chosen from 32 for a low energy, a wide gap and few dangling bonds. First learned NEP potentials quenched them from the melt at about 20 K/ps and a chosen density, with springs against gas molecules, and the learned PET-MAD-S 1.6 annealed those. r²SCAN then aged each by keeping whichever of over 100 local disturbances lowered it, and r²SCAN+rVV10 relaxed it to zero stress. Plain r²SCAN then relaxed its atoms once more. Each site is a random hollow of a cell. The film only relaxes about the defect, and isn't melted or annealed with it, so an impurity that was there during growth may be bonded otherwise. The search can move the defect by a bond or more, and to another place at each charge. Our plane-wave PAW DFT code relaxed each charge at fixed volume and spin, first in r²SCAN (500 eV) from distorted starts and from the neighbouring charges' structures, and then in HSE06 (450 eV) from the best of those, and at some sites also from the bond that two holes make in the cell with nothing added, at Γ. Spin–orbit coupling and zero-point motion are left out. Charged cells have Kumagai and Oba's correction, and vertical levels that of Gake et al., both in our own code, with the film's dielectric constants from perturbation theory in r²SCAN, at Γ in one to three of its cells. A carrier that is trapped away from the defect gets a point charge of its own, even in a neutral cell. Where such a neutral has one pair and no spin, the defect's point charge is shifted by the dipole of the ions' moves. With a distant carrier the correction is rough, and can be off by more than the error stated below.", "known_error": "In our tests, mostly on vacancies, H and main-group guests in oxides and nitrides, a site's thermodynamic level in HSE06 moved by 0.05 eV in VASP at the same structures (root mean square), by 0.2 in a cell four times as large, and by 0.2 with 60% more starts, which moved a mean of six sites by 0.1. Most hardly moved, and a few by 1 eV or more. Those starts moved HSE06's vertical levels by 0.4 eV, and formation energies in both HSE06 and r²SCAN by 0.2, apart from two sites in Si₃N₄. Where we compared them, HSE06's gaps of such cells lay from about 1.5 eV under measured ones (SiO₂ and AlN) to about 1 over (Nb₂O₅), so whether a level near an edge is in a real film's gap isn't settled.", "check_against_measurements": "We found no measured level of an identified defect in an amorphous nitride. In HSE06, eleven vertical levels in amorphous oxides were 0.9 eV from measured absorption, photoemission and detrapping energies (root mean square), which misses our bar of 0.6, though an absorption also has the attraction that these leave out. The error in a change was 1.2 eV, against 2.1 for predicting none. HSE06's thermodynamic levels in two silicate glasses failed against redox potentials in melts: under 80% of pairs were in order, and changes were worse than predicting none. A melt compensates each charge and these cells don't, and the errors follow the defect's charge, by about 1 eV for each unit.", "definitions": "A level is the Fermi level at which two relaxed charges are equal in energy, whatever barrier lies between them. A vertical level keeps the atoms of its first charge, and has no attraction between electron and hole. Each method's edges are its own highest filled and lowest empty levels of the same cell with nothing added. They can be tail states, and they and the film's own traps can lie on the miscoordinated atoms that a fast quench leaves. U is the level at which a charge gains an electron less that at which it loses one. It is given only at sites where every carrier is on or beside the defect, and the spin on the C changes in both steps with no bond between anions made or broken, so its mean needn't be the difference of the mean levels. A carrier counts as spread if under about half of it lies in a sphere of 15 atoms' volume. So small a cell can't hold a shallow, hydrogen-like state. A state with no unpaired electron is spin-restricted. Some vertical levels' final states were also tried with two unpaired electrons, of parallel or opposed spins, and the lowest that is on or beside the defect counts. Each method has its own state of each charge, which is the lowest that it found before any correction, except that one with a spread carrier has to be 0.7 eV lower to count, and one with a carrier trapped elsewhere 0.5 eV. Charges that weren't tried can be lower, as the film itself can trap further carriers. A bond is any contact within 0.45 Å of the covalent radii's sum that no third atom bridges at over 80°. But two cations, or two anions, that have two N or O neighbours in common count as bonded only if they share a filled orbital near the gap. Formation energies have the Fermi level at the method's own valence edge, and exchange atoms with graphite. They leave out what the glass itself gained, where undoing the defect shows a gain. If the C held all the change, its formal valence would be the charge. An atom's spin or share is that in its Voronoi cell. Where a state lists contacts between the film's cations, two that have an N or O neighbour in common appear only if they share a filled orbital near the gap. A real bond can be missing from that list.", "charges_tried": ["+3", "+2", "+1", "0", "−1", "−2", "−3"], "charges_left_out_as_too_large_for_the_cell": ["+4", "−4"], "site": "3 of 6", "place_angstrom": [0.2, 3.98, 6.73], "the_host_cells_atoms_by_number_of_bonds_in_r2scan": {"N": {"2": 2, "3": 58, "4": 4}, "Si": {"4": 46, "5": 2}}, "structure_before_relaxing_made_from_the_r2scan_host": {"lattice_angstrom": [[10.363, -0.041, -0.136], [-0.044, 10.863, -0.003], [-0.137, -0.004, 10.615]], "positions_angstrom": {"N1": [3.04, 2.51, 8.43], "N2": [-0.09, 9.05, 1.24], "N3": [1.96, 9.87, 6.26], "N4": [-0.07, 11.38, 4.75], "N5": [0.28, 3.41, 8.57], "N6": [6.81, 1.57, 6.49], "N7": [0.49, 6.35, 8.91], "N8": [5.92, 7.85, 3.99], "N9": [4.31, 0.57, 6.84], "N10": [3.05, 3.86, 4.14], "N11": [4.93, 1.54, 4.39], "N12": [10.06, 4.34, 0.41], "N13": [9.51, 6.53, 1.94], "N14": [2.11, 1.58, 4.83], "N15": [7.26, 5.48, 0.38], "N16": [8.99, 7.84, 4.51], "N17": [4.69, 0.67, 9.92], "N18": [4.78, 9.0, 10.05], "N19": [0.64, 0.8, 7.42], "N20": [9.69, 5.72, 6.24], "N21": [2.15, 7.24, 5.91], "N22": [6.83, 2.34, 9.8], "N23": [4.6, 6.34, 0.4], "N24": [0.63, 3.12, 2.92], "N25": [9.13, 1.8, 0.97], "N26": [2.05, 4.66, 6.71], "N27": [8.69, 7.51, 9.84], "N28": [7.23, 5.23, 6.66], "N29": [8.1, 3.93, 2.38], "N30": [4.66, 8.51, 6.81], "N31": [4.69, 3.41, 6.43], "N32": [3.4, 6.92, 8.5], "N33": [0.88, 5.75, 4.14], "N34": [4.54, 5.79, 5.53], "N35": [4.69, 3.61, 0.44], "N36": [1.81, 2.39, 0.62], "N37": [10.05, 8.76, 7.19], "N38": [7.55, 8.2, 1.79], "N39": [2.55, 10.18, 0.77], "N40": [6.65, 3.65, 4.76], "N41": [8.69, -0.62, 2.88], "N42": [6.31, 1.79, 1.8], "N43": [3.6, 1.41, 2.37], "N44": [8.1, 1.71, 3.92], "N45": [7.56, 7.81, 6.54], "N46": [8.73, 0.95, 8.56], "N47": [0.87, 8.62, 3.64], "N48": [9.04, 2.95, 6.47], "N49": [3.75, 7.38, 2.89], "N50": [0.96, 0.48, 2.42], "N51": [7.62, 5.99, 4.08], "N52": [3.59, 9.48, 4.52], "N53": [2.67, 10.45, 8.66], "N54": [5.63, 10.14, 2.57], "N55": [8.56, 5.0, 8.76], "N56": [6.17, 7.05, 8.76], "N57": [2.23, 7.42, 0.35], "N58": [7.39, 10.55, 0.2], "N59": [5.56, 5.2, 2.7], "N60": [2.22, 4.71, 9.71], "N61": [8.18, 10.38, 5.86], "N62": [0.71, 9.08, 9.41], "N63": [2.53, 4.99, 1.76], "N64": [6.62, 9.94, 8.14], "Si65": [9.86, 1.98, 7.73], "Si66": [3.51, 10.14, 10.1], "Si67": [7.54, 6.21, 9.46], "Si68": [3.42, 2.16, 3.93], "Si69": [7.61, 0.29, 7.33], "Si70": [-0.07, 7.1, 3.56], "Si71": [3.61, 1.02, 8.36], "Si72": [1.25, 0.56, 5.87], "Si73": [4.93, 6.43, 3.76], "Si74": [6.28, 8.32, 7.52], "Si75": [5.98, 10.22, 9.72], "Si76": [1.0, 5.84, 5.91], "Si77": [5.22, 0.94, 2.8], "Si78": [3.81, 9.92, 6.21], "Si79": [7.52, 7.58, 3.44], "Si80": [2.05, 8.69, 4.9], "Si81": [8.7, 0.21, 4.36], "Si82": [7.75, 2.52, 5.39], "Si83": [1.98, 3.71, 8.28], "Si84": [2.07, 6.41, 9.5], "Si85": [8.74, 4.54, 7.14], "Si86": [10.15, 4.77, 9.37], "Si87": [2.92, 3.82, 0.46], "Si88": [9.01, 7.86, 0.9], "Si89": [2.27, 0.89, 1.43], "Si90": [0.0, 9.91, 2.71], "Si91": [6.99, 4.6, 3.44], "Si92": [5.61, 5.08, 0.93], "Si93": [0.8, 1.6, 3.7], "Si94": [5.21, 1.77, 6.05], "Si95": [1.71, 4.5, 3.22], "Si96": [7.26, 9.9, 1.81], "Si97": [1.07, 9.98, 7.97], "Si98": [3.63, 7.11, 6.8], "Si99": [0.2, 2.86, 1.2], "Si100": [5.88, 4.57, 6.0], "Si101": [3.42, 4.32, 5.73], "Si102": [7.94, 2.22, 2.23], "Si103": [5.66, 2.2, 0.15], "Si104": [3.22, 6.58, 1.46], "Si105": [8.75, 5.05, 1.27], "Si106": [8.83, 8.81, 6.04], "Si107": [4.71, 7.31, 9.63], "Si108": [1.38, 8.93, 0.37], "Si109": [10.0, 7.84, 8.69], "Si110": [8.15, 6.4, 5.68], "Si111": [8.03, 1.26, 10.16], "Si112": [4.7, 8.87, 3.36], "C113": [0.2, 3.98, 6.73]}}, "gap_in_hse06_ev": 4.19, "gap_in_r2scan_ev": 3.3, "levels": [{"charges": "+3/+2", "above_valence_edge_in_hse06_ev": -0.27, "below_conduction_edge_in_hse06_ev": 4.45, "above_valence_edge_in_r2scan_ev": -0.81, "notes_on_hse06": ["Here it lies below the valence edge, so charge +3 is at best metastable.", "Here a carrier lies mainly on the film's atoms beyond the defect's first neighbours at charge +3, in a trap that the film has anyway or that the defect made."]}, {"charges": "+2/+1", "above_valence_edge_in_hse06_ev": 0.97, "below_conduction_edge_in_hse06_ev": 3.22, "above_valence_edge_in_r2scan_ev": 0.27}, {"charges": "+1/0", "above_valence_edge_in_hse06_ev": 0.82, "below_conduction_edge_in_hse06_ev": 3.36, "above_valence_edge_in_r2scan_ev": 0.18}, {"charges": "0/−1", "above_valence_edge_in_hse06_ev": 2.17, "below_conduction_edge_in_hse06_ev": 2.01, "above_valence_edge_in_r2scan_ev": 1.43, "notes_on_hse06": ["Here the spin changes on the atoms beside the C, and hardly on the C itself."]}, {"charges": "−1/−2", "above_valence_edge_in_hse06_ev": 1.77, "below_conduction_edge_in_hse06_ev": 2.41, "above_valence_edge_in_r2scan_ev": 1.2, "notes_on_hse06": ["Here the spin changes on the atoms beside the C, and hardly on the C itself."]}, {"charges": "−2/−3", "above_valence_edge_in_hse06_ev": null, "below_conduction_edge_in_hse06_ev": null, "notes_on_hse06": ["Here there is no value, as our model of point charges can't reliably place the carriers of charge −3."]}, {"charges": "+2/0", "above_valence_edge_in_hse06_ev": 0.9, "below_conduction_edge_in_hse06_ev": 3.29, "above_valence_edge_in_r2scan_ev": 0.22}, {"charges": "0/−2", "above_valence_edge_in_hse06_ev": 1.97, "below_conduction_edge_in_hse06_ev": 2.21, "above_valence_edge_in_r2scan_ev": 1.31}], "vertical_levels": [{"from_charge": "+2", "to_charge": "+1", "above_valence_edge_in_hse06_ev": 2.56, "below_conduction_edge_in_hse06_ev": 1.63}, {"from_charge": "+1", "to_charge": "+2", "above_valence_edge_in_hse06_ev": -0.09, "below_conduction_edge_in_hse06_ev": 4.28, "notes_on_hse06": ["Here it lies within the valence band."]}, {"from_charge": "+1", "to_charge": "0", "above_valence_edge_in_hse06_ev": 2.87, "below_conduction_edge_in_hse06_ev": 1.32}, {"from_charge": "0", "to_charge": "+1", "above_valence_edge_in_hse06_ev": -0.27, "below_conduction_edge_in_hse06_ev": 4.46, "notes_on_hse06": ["Here it lies within the valence band."]}, {"from_charge": "0", "to_charge": "−1", "above_valence_edge_in_hse06_ev": 3.74, "below_conduction_edge_in_hse06_ev": 0.45}, {"from_charge": "−1", "to_charge": "−2", "above_valence_edge_in_hse06_ev": 2.99, "below_conduction_edge_in_hse06_ev": 1.2}, {"from_charge": "−2", "to_charge": "−1", "above_valence_edge_in_hse06_ev": 0.67, "below_conduction_edge_in_hse06_ev": 3.52}], "u_by_charge_in_hse06_ev": {"+1": -0.15}, "states_in_hse06": [{"charge": "+3", "unpaired_electrons": 1, "carriers": "some trapped elsewhere in the film", "lowest_of_the_charges_tried_at_fermi_levels": "unknown, as one charge has no reliable energy", "formation_energy_in_r2scan_ev": 4.39, "correction_included_in_hse06_ev": 2.11, "bonds_of_the_added_C": "N at 1.29, N at 1.42, Si at 1.79 Å", "atoms_with_most_spin": [{"atom": "N22", "spin": 0.82, "from_the_added_atom_angstrom": 4.0, "bonds": "Si at 1.72, Si at 1.74 Å"}], "unpaired_electrons_tried_in_either_method": [1], "starts": {"HSE06": 2, "r²SCAN": 22}, "largest_force_ev_per_angstrom": 0.013, "relaxed_positions_of_atoms_that_moved_over_0.15_angstrom": {"N5": [0.1, 3.35, 8.34], "N19": [0.77, 0.62, 7.46], "N20": [9.68, 5.98, 6.22], "N22": [6.91, 2.39, 9.94], "N28": [7.2, 5.4, 6.65], "N48": [9.27, 2.52, 6.41], "N55": [8.58, 5.18, 8.93], "N60": [1.98, 4.66, 9.69], "Si65": [9.95, 1.58, 7.83], "Si67": [7.52, 6.35, 9.6], "Si85": [8.68, 5.1, 7.3], "Si86": [10.24, 4.85, 9.47], "Si97": [1.18, 9.84, 7.94], "Si110": [8.13, 6.54, 5.55], "Si111": [8.08, 1.15, 10.26], "C113": [-0.81, 3.59, 7.28]}}, {"charge": "+2", "unpaired_electrons": 0, "carriers": "on or beside the defect", "lowest_of_the_charges_tried_at_fermi_levels": "unknown, as one charge has no reliable energy", "formation_energy_in_r2scan_ev": 3.58, "correction_included_in_hse06_ev": 1.0, "bonds_of_the_added_C": "N at 1.29, N at 1.42, Si at 1.79 Å", "other_minima": [{"uncorrected_energy_over_this_in_hse06_ev": 0.19, "unpaired_electrons": 0}, {"uncorrected_energy_over_this_in_hse06_ev": 0.91, "unpaired_electrons": 2, "carriers": "some trapped elsewhere in the film"}], "unpaired_electrons_tried_in_either_method": [0, 2], "starts": {"HSE06": 3, "r²SCAN": 34}, "largest_force_ev_per_angstrom": 0.012, "relaxed_positions_of_atoms_that_moved_over_0.15_angstrom": {"N5": [0.11, 3.35, 8.33], "N19": [0.78, 0.62, 7.45], "N20": [9.68, 5.97, 6.22], "N28": [7.2, 5.4, 6.65], "N48": [9.28, 2.52, 6.41], "N55": [8.59, 5.18, 8.93], "N60": [1.98, 4.66, 9.69], "Si65": [9.96, 1.56, 7.83], "Si67": [7.52, 6.35, 9.6], "Si85": [8.68, 5.09, 7.3], "Si86": [10.24, 4.84, 9.47], "Si97": [1.18, 9.84, 7.94], "Si110": [8.13, 6.54, 5.55], "C113": [-0.81, 3.58, 7.28]}}, {"charge": "+1", "unpaired_electrons": 1, "carriers": "on or beside the defect", "lowest_of_the_charges_tried_at_fermi_levels": "unknown, as one charge has no reliable energy", "formation_energy_in_r2scan_ev": 3.85, "correction_included_in_hse06_ev": 0.28, "bonds_of_the_added_C": "N at 1.37, N at 1.50, Si at 1.82 Å", "atoms_with_most_spin": [{"atom": "C113", "spin": 0.54}, {"atom": "N48", "spin": 0.19, "from_the_added_atom_angstrom": 1.4, "bonds": "C at 1.37, Si at 1.72, Si at 1.81 Å"}], "other_minima": [{"uncorrected_energy_over_this_in_hse06_ev": 0.19, "unpaired_electrons": 1}], "unpaired_electrons_tried_in_either_method": [1], "starts": {"HSE06": 2, "r²SCAN": 33}, "largest_force_ev_per_angstrom": 0.013, "relaxed_positions_of_atoms_that_moved_over_0.15_angstrom": {"N1": [2.92, 2.42, 8.41], "N4": [-0.28, 12.04, 5.13], "N19": [0.83, 0.6, 7.61], "N40": [6.43, 3.71, 4.64], "N44": [7.89, 1.66, 3.82], "N48": [8.97, 3.22, 5.88], "N50": [0.93, 0.49, 2.64], "N53": [2.79, 10.28, 8.66], "Si65": [10.07, 1.76, 7.84], "Si72": [1.35, 0.62, 6.02], "Si82": [7.53, 2.59, 5.19], "Si93": [0.78, 1.75, 3.8], "Si97": [1.17, 9.81, 7.98], "C113": [-0.61, 2.15, 6.21]}}, {"charge": "0", "unpaired_electrons": 0, "carriers": "on or beside the defect", "lowest_of_the_charges_tried_at_fermi_levels": "unknown, as one charge has no reliable energy", "formation_energy_in_r2scan_ev": 4.02, "bonds_of_the_added_C": "N at 1.27, Si at 1.80, Si at 1.82 Å", "other_minima": [{"uncorrected_energy_over_this_in_hse06_ev": 0.97, "unpaired_electrons": 2}, {"uncorrected_energy_over_this_in_hse06_ev": 1.01, "unpaired_electrons": 0}], "unpaired_electrons_tried_in_either_method": [0, 2], "starts": {"HSE06": 3, "r²SCAN": 33}, "largest_force_ev_per_angstrom": 0.01, "relaxed_positions_of_atoms_that_moved_over_0.15_angstrom": {"N4": [0.0, 11.1, 4.62], "N19": [0.79, 0.59, 7.5], "N40": [6.43, 3.69, 4.62], "N48": [9.71, 2.21, 6.22], "N53": [2.78, 10.32, 8.64], "Si65": [10.12, 1.8, 7.86], "Si82": [7.58, 2.6, 5.16], "Si85": [8.64, 4.7, 7.2], "Si97": [1.18, 9.83, 7.97], "C113": [-1.44, 3.25, 6.33]}}, {"charge": "−1", "unpaired_electrons": 1, "carriers": "on or beside the defect", "lowest_of_the_charges_tried_at_fermi_levels": "unknown, as one charge has no reliable energy", "formation_energy_in_r2scan_ev": 5.45, "correction_included_in_hse06_ev": 0.08, "bonds_of_the_added_C": "N at 1.41, Si at 1.84, Si at 1.94, Si at 1.96 Å", "atoms_with_most_spin": [{"atom": "N48", "spin": 0.7, "from_the_added_atom_angstrom": 1.4, "bonds": "C at 1.41, Si at 1.78 Å"}], "unpaired_electrons_tried_in_either_method": [1, 3], "starts": {"HSE06": 1, "r²SCAN": 40}, "largest_force_ev_per_angstrom": 0.022, "relaxed_positions_of_atoms_that_moved_over_0.15_angstrom": {"N20": [9.51, 5.67, 6.29], "N21": [2.32, 7.3, 5.79], "N28": [7.06, 5.26, 6.72], "N48": [10.27, 3.28, 5.45], "Si76": [0.53, 4.98, 5.77], "Si85": [8.53, 4.55, 7.2], "C113": [-1.18, 2.98, 6.43]}}, {"charge": "−2", "unpaired_electrons": 0, "carriers": "on or beside the defect", "lowest_of_the_charges_tried_at_fermi_levels": "unknown, as one charge has no reliable energy", "formation_energy_in_r2scan_ev": 6.65, "correction_included_in_hse06_ev": 0.51, "bonds_of_the_added_C": "N at 1.50, Si at 1.82, Si at 1.90, Si at 1.97 Å", "unpaired_electrons_tried_in_either_method": [0, 2], "starts": {"HSE06": 1, "r²SCAN": 33}, "largest_force_ev_per_angstrom": 0.017, "relaxed_positions_of_atoms_that_moved_over_0.15_angstrom": {"N20": [9.53, 5.58, 6.23], "N21": [2.36, 7.31, 5.76], "N28": [7.08, 5.21, 6.69], "N48": [10.25, 3.17, 5.24], "N50": [0.88, 0.62, 2.54], "Si76": [0.5, 4.82, 5.66], "Si85": [8.55, 4.47, 7.15], "Si93": [0.55, 1.99, 4.07], "C113": [-1.18, 2.88, 6.37]}}, {"charge": "−3", "unpaired_electrons": 1, "carriers": "some trapped elsewhere in the film", "lowest_of_the_charges_tried_at_fermi_levels": "unknown, as one charge has no reliable energy", "bonds_of_the_added_C": "N at 1.50, Si at 1.81, Si at 1.89, Si at 1.98 Å", "atoms_with_most_spin": [{"atom": "Si98", "spin": 0.53, "from_the_added_atom_angstrom": 6.4, "bonds": "N at 1.66, N at 1.76, N at 1.81 Å"}, {"atom": "N34", "spin": 0.11, "from_the_added_atom_angstrom": 5.4, "bonds": "Si at 1.71, Si at 1.72, Si at 1.79 Å"}], "unpaired_electrons_tried_in_either_method": [1], "starts": {"HSE06": 2, "r²SCAN": 33}, "largest_force_ev_per_angstrom": 0.028, "relaxed_positions_of_atoms_that_moved_over_0.15_angstrom": {"N20": [9.54, 5.56, 6.21], "N21": [2.4, 7.26, 5.81], "N28": [7.08, 5.19, 6.64], "N32": [3.26, 7.22, 8.67], "N34": [4.66, 5.6, 5.13], "N48": [10.27, 3.14, 5.22], "N50": [0.88, 0.62, 2.54], "Si76": [0.52, 4.8, 5.65], "Si85": [8.55, 4.46, 7.12], "Si93": [0.56, 1.94, 4.04], "Si100": [5.82, 4.52, 5.82], "C113": [-1.16, 2.86, 6.36]}}]}